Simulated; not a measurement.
{"formula": "Zn2AsBr", "space_group": "I-42d", "property": "band gap", "method": {"name": "HSE06, without phonons or spin–orbit coupling, but for the values that name the coupling", "program": "dft", "known_error": "In our tests on 150 semiconductors to which it gave 1 to 4 eV, HSE06 missed the measured gap by 0.3 eV on average, and was up to about 1 eV too narrow in ionic ones."}, "notes": ["HSE06's band edges were sought on its k-mesh, at points where the ground state's bands lie at or near their edges, and where its own levels pointed to a narrower gap. So a place that symmetry doesn't fix is usually taken from those bands, and is only rough.", "Coordinates of k are in the reciprocal axes of the conventional cell."], "values": {"band_gap_eV": 2.2, "gap_type": "indirect", "valence_top_at": "near k = (0.29, 0.29, 0)", "conduction_bottom_at": "Γ", "least_direct_gap_eV": 2.3, "least_direct_gap_at": "Γ", "band_gap_with_spin_orbit_eV": 2.18}, "structure": {"cell": {"a": 5.756, "c": 11.805}, "sites": [["Zn", "8d", 0.1973, 0.25, 0.125], ["As", "4a", 0, 0, 0], ["Br", "4b", 0, 0, 0.5]], "relaxed_in": "r²SCAN+rVV10", "starting_structure": "a calculated one from the Alexandria database"}, "ground_state": {"method": "r²SCAN+rVV10", "program": "dft", "energy_above_hull_meV_per_atom": 17, "band_gap_eV": 1.7, "magnetic_order": "none"}, "notes_on_the_results": {"notes": ["The gap with spin–orbit coupling is HSE06's, less the 0.02 eV that the coupling takes from the gap in r²SCAN on this structure."]}, "run_times": {"this_property": ["HSE06 single point with band energies (8 atoms, 75 k-points, bands at 5 k-points): 27 s on 16 vCPUs (Intel Xeon).", "r²SCAN single point, 2 runs (8 atoms): 8 s (75 k-points) and 13 s (200 k-points) on 4 vCPUs (Intel Xeon).", "r²SCAN single point with band energies, 2 runs (8 atoms, 75 k-points): 9 s (bands at 10 k-points) and 16 s (bands at 50 k-points) on 4 vCPUs (Intel Xeon).", "r²SCAN+SOC single point with band energies (8 atoms, 75 k-points, with a search for the band edges over many further k-points): 25 s on 16 vCPUs (Intel Xeon).", "Together these used 17 vCPU-minutes.", "Of these, the runs added for a study of the band edges with spin–orbit coupling (methods run: r²SCAN, r²SCAN+SOC) used 9.7 vCPU-minutes.", "A calculation may also rest on runs that weren't added for it."]}}